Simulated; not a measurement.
{"formula": "RuB", "space_group": "P6_3/mmc", "property": "optical response and colour of a metal", "method": {"name": "r²SCAN", "program": "dft", "known_error": "In our tests on 21 metals, its reflectance near 633 nm missed the measured one by 4 percentage points in the median, but by 19 to 28 in copper, TiN and AuAl₂, and in an earlier test by 38 in VN."}, "notes": ["The spectrum is that of independent particles, without local fields or spin–orbit coupling. The free electrons' damping isn't calculated, but taken as 0.1 eV. The transitions between bands are smeared by 0.1 eV, and their lifetimes, which would smooth peaks and dips, are left out.", "A reflectance is a flat surface's at normal incidence, and the colour is that of its mirror reflection in daylight. They and ε are means over polarisations. The film is free-standing and has that mean ε, and the sunlight is AM1.5G. The sphere is far smaller than the wavelength, and a value for a range is a mean over photon energy.", "The lowest plasmon is taken as the first energy at which ε₁ rises through zero with an ε₂ under 2, or under 5 if that zero is sharp. The strongest peak of energy loss can lie far higher."], "structure": {"cell": {"a": 2.854, "c": 5.745}, "sites": [["Ru", "2a", 0, 0, 0], ["B", "2c", "1/3", "2/3", 0.25]], "relaxed_in": "r²SCAN", "starting_structure": "a calculated one from the Alexandria database"}, "values": {"unscreened_plasma_energy_of_free_electrons_eV": 5.71, "least_unscreened_plasma_energy_over_polarisations_eV": 2.85, "polarisation_of_plasmon_and_onset": "across c", "lowest_plasmon_eV": 1.45, "interband_onset_eV": 0.49, "width_of_clear_window_above_plasmon_eV": 0.0, "reflectance_percent": {"450 nm": 52, "550 nm": 46, "633 nm": 41, "650 nm": 40}, "permittivity_at_633_nm": {"ε1": 17, "ε2": 9.8}, "interband_ε2": {"0.5 eV": 0.68, "0.75 eV": 0.86, "1 eV": 1.7, "1.25 eV": 2.1, "1.5 eV": 2.7, "2 eV": 10, "3 eV": 17, "5 eV": 12}, "colour_CIELAB": {"L*": 73, "a*": -2, "b*": -6, "C*": 6}, "sunlight_absorbed_by_an_opaque_piece_percent": 49, "daylight_through_a_10_nm_film_percent": 26, "width_of_hyperbolic_range_eV": 0.69, "absorption_of_a_small_sphere_in_water_um2_per_um3": {"400 to 700 nm": 8.0, "700 to 1350 nm": 7.9}, "mean_interband_ε2_from_800_to_2500_nm": 1.6}, "ground_state": {"method": "r²SCAN", "program": "dft", "energy_above_hull_meV_per_atom": 69, "magnetic_order": "none"}, "notes_on_the_results": {"notes": ["The free electrons' plasma energy is 5.71 eV (6.7 across c and 2.9 along c). The plasmon is given for light polarised across c, where the crystal conducts best. With the transitions between bands, the lowest plasmon lies at 1.45 eV, where that polarisation's ε₁ rises through zero and ε₂, with the free electrons' part, is 4.1. With such a loss a zero counts only if its width is under a fifth of its energy, and this one's width is 0.21 eV, which depends on the assumed damping. By axis, the lowest plasmons are: 1.45 eV across c and 0.60 eV along c.", "Up to 8 eV, the mean ε₂ of the transitions between bands has local peaks of 20 at 2.7 eV, 20 at 3.9 eV and 10 at 7.2 eV. For light polarised across c, the ε₂ of the transitions between bands first reaches 1 at 0.49 eV. It is over 1 at the plasmon, so no clear window, in which it would stay under 1, opens there.", "At 633 nm, depending on the polarisation, it reflects 39% across c and 45% along c, a contrast of 6 points.", "Between 0.5 and 5 eV, a small sphere of it in water absorbs with its most prominent peak at 1.36 eV, where its cross-section for each volume is 25 μm² per μm³ and ε is −3.4 + 4.0i for the polarisation that absorbs most. By 5 eV that cross-section has risen further, to 33. The sphere's plasmon needs ε₁ near −3.5 and a small ε₂.", "From 0.65 eV to 1.34 eV the crystal is hyperbolic: ε₁ is negative for one polarisation and positive for another, and in both larger in size than ε₂. The loss matters least at 0.84 eV, where ε is −45 + 8.5i across c and 12 + 2.6i along c. Its lower end is set by the positive ε₁, and just beyond it ε is 3.0 + 3.1i along c. Its upper end is set by the negative ε₁, and just beyond it ε is −3.9 + 4.0i across c.", "The remaining notes are on the crystal's structure and ground state.", "The crystal lies 69 meV per atom above another structure of this formula, one built by analogy with a form of OsB, in space group P-6m2."]}, "run_times": {"this_property": ["r²SCAN single point with independent-particle optics (4 atoms, 1,800 k-points, 45 bands, k·p interpolation between the k-points): 27 s on 4 vCPUs (AMD EPYC)."]}}